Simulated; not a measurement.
{"formula": "Cs3KZn2Br8", "space_group": "P-3m1", "property": "orbital make-up of the electronic states", "method": {"name": "r²SCAN+rVV10, with Löwdin's projections of the states", "program": "our DFT code", "known_error": "In our tests on 61 crystals, our DFT code and VASP agreed within 0.05 eV on a centre and 1 point on a share nine times in ten, but another choice of orbitals often changes a share by 10 to 60% of itself, and typically moves a centre by 0.1 eV, or by 0.3 for an early metal's d and 0.7 for a metal's p."}, "notes": ["Our DFT code projects the states on free atoms' orbitals, made orthogonal by Löwdin's method, and our own script averages over energy, so counts and shares are approximate.", "A shell's centre is the mean energy of the middle 80% of its filled states, over all its element's atoms, and its marks are the means around their 10% and 90% points. Its count includes its share of the bonds, so a formally empty shell has one too.", "In our tests against measurement (in arXiv:1505.05245 and arXiv:2007.11150), r²SCAN put the d states of Zn and Cd 1.6 to 3.2 eV too high.", "Energies are from the valence-band top, and states are counted down to −17 eV. A shell may have gaps between its marks, so its centre is a mean and needn't be a level. Weight in a distant band can pull a mark far out, and the centre too.", "The shares of the highest filled and the lowest empty state are means over any states that are degenerate with them. Those within 0.3 eV can differ, since a flatter band nearby can outweigh that state.", "The empty d shell of Cs isn't projected on, so the other atoms' shares take in part of that weight.", "These states are calculated without spin–orbit coupling, which would split Br 4p and Cs 5p.", "The remaining notes are on the crystal's structure and ground state.", "The gap of a halide in r²SCAN+rVV10 is typically 25 to 35% too narrow, by our tests."], "caution": "Some of these results are doubtful; see the notes after them.", "structure": {"cell": {"a": 7.787, "c": 10.033}, "sites": [["Cs", "1a", 0, 0, 0], ["Cs", "2d", "1/3", "2/3", 0.3796], ["K", "1b", 0, 0, 0.5], ["Zn", "2d", "1/3", "2/3", 0.8034], ["Br", "2d", "1/3", "2/3", 0.036], ["Br", "6i", 0.1708, 0.8292, 0.7019]], "relaxed_in": "r²SCAN+rVV10", "starting_structure": "a calculated one from the Alexandria database"}, "values": {"filled_shells": {"Cs 5p": {"electrons_per_atom": 6.0, "centre_eV": -6.72, "lower_mark_eV": -6.9, "upper_mark_eV": -6.5}, "K 3p": {"electrons_per_atom": 6.0, "centre_eV": -11.94, "lower_mark_eV": -12.3, "upper_mark_eV": -11.9}, "Zn 3d": {"electrons_per_atom": 10.0, "centre_eV": -5.19, "lower_mark_eV": -5.3, "upper_mark_eV": -4.6}, "Br 4p": {"electrons_per_atom": 5.7, "centre_eV": -1.02, "lower_mark_eV": -2.7, "upper_mark_eV": -0.2}}, "shares_within_0.3_eV_of_the_valence_band_top_percent": {"Br 4p": 97, "Zn 3d": 2, "the rest": 1}, "shares_within_0.3_eV_of_the_conduction_band_bottom_percent": {"Br 4p": 10, "the rest": 90}, "shares_of_the_highest_filled_state_percent": {"Br 4p": 97, "Zn 3d": 3, "the rest": 1}, "shares_of_the_lowest_empty_state_percent": {"Br 4p": 7, "the rest": 93}}, "ground_state": {"method": "r²SCAN+rVV10", "program": "our DFT code", "energy_above_hull_meV_per_atom": 44, "magnetic_order": "none"}, "notes_on_the_results": {"notes": ["The highest energy at which Cs 5p holds most of the states is −6.49 eV, and the next band begins 1.20 eV above that. The highest energy at which K 3p holds most of the states is −11.89 eV, and the next band begins 5.00 eV above that.", "The rest of the states lies in shells that aren't named, such as most elements' outer s, or in no orbital, as between the atoms. At the conduction-band bottom it is so large that the named shells are a poor description. Most metals' empty p shells aren't projected on, so their neighbours' counts and shares take in part of that weight."]}, "run_times": {"this_property": ["Our DFT code, r²SCAN+rVV10 single point with density of states (14 atoms, 48 k-points, 486-point k-mesh for the density of states): 43 s on 16 vCPUs (Intel Xeon)."]}}